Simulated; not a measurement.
{"formula": "Sr3(BO3)P", "space_group": "P6_3/mmc", "property": "point defect", "of": {"defect": "Sr vacancy", "site": ["Sr", "4f", "1/3", "2/3", 0.6009]}, "method": {"name": "r²SCAN supercell at one k-point, searched from several starting structures in PBEsol, corrected for its size, and set against HSE06's band edges", "program": "VASP 6.6.1, with our DFT code for the band edges and the permittivity, and pydefect 0.10.1 for the correction", "known_error": "This sort of defect wasn't checked systematically, but donors' levels deeper than 0.1 eV were 0.4 eV from measured ones on average, and anion vacancies' 0.6 eV; formation energies were 0.5 eV off for Schottky and Frenkel pairs, nearly all in halides, and a like calculation of neutral oxygen vacancies was 0.8 eV off."}, "notes": ["The remaining notes are on the crystal's structure and ground state.", "The gap in r²SCAN is typically 20 to 30% too narrow, by our tests."], "caution": "Some of these results are doubtful; see the notes after them.", "values": {"stable_charges": null, "transition_levels": null, "formation_energy_with_fermi_level_at_valence_band_top_eV": null, "formation_energy_with_fermi_level_in_mid_gap_eV": null}, "structure": {"cell": {"a": 5.262, "c": 12.742}, "sites": [["Sr", "2b", 0, 0, 0.25], ["Sr", "4f", "1/3", "2/3", 0.6009], ["B", "2c", "1/3", "2/3", 0.25], ["P", "2a", 0, 0, 0], ["O", "6h", 0.4845, 0.969, 0.25]], "relaxed_in": "r²SCAN", "starting_structure": "a measured one from the Crystallography Open Database"}, "ground_state": {"method": "r²SCAN", "program": "our DFT code", "energy_above_hull_meV_per_atom": 0, "magnetic_order": "none"}, "notes_on_the_results": {"notes": ["Charges from +4 to −2 were calculated, in a supercell of 64 atoms whose images lie 10.5 Å apart. There, at one mean-value k-point, away from Γ, VASP relaxed 31 defect structures with PBEsol, and then, with r²SCAN, the best at each charge that the defect held. A relaxation stops, often at its first step in the second functional, once it is predicted to gain under 4 meV more in the first or 8 meV in the second, and that gain is counted. One that runs out of steps may have up to 50 meV left. The size correction (after Kumagai and Oba) uses a static permittivity of 10.5 to 12.6 by axis. Of two sites it is on the one that is lowest at a charge of −2, by 0.47 eV in PBEsol. Its other charges were started only there, and on another site its levels may differ.", "The band edges are HSE06's, by our DFT code, 2.9 eV apart. Aligned by the mean electrostatic potential, HSE06's valence-band top lies 0.37 eV below r²SCAN's, and its conduction-band bottom 0.03 eV below r²SCAN's, whose gap is 2.57 eV with the supercell's settings. Unless it is said below, a deep level stays put while those edges move, so its depth changes by that edge's shift.", "The defect's levels aren't settled, since at a charge of +2, −1 and −2 a run didn't finish or didn't settle.", "The study goes on without counting those runs of the defect, so none of the numbers below is settled. As the Fermi level rises through the gap, the defect's charge goes from 0 to −1, then −2. (0/−1) isn't settled: at a charge of 0, a further hole may well be held like the one before it, but this method can't show by how much. (−1/−2) lies 1.01 eV above the valence-band top and 1.90 eV below the conduction-band bottom: its hole traps itself on a single P (one with 7 Sr neighbours). That comes from the closed shell's own orbital, counted from the band edge, which avoids the self-interaction that spreads such a carrier. This level moves with that edge, so HSE06's shift is no part of its depth. It isn't known whether the defect can turn positive.", "At a charge of −2, its 3 nearest O (at first 2.52 Å away) move about 0.3 Å outwards. At a charge of −1 the defect has the trapped hole. 61% of its orbital is on one P, with 17% in all on two more P and 8% on one Sr, up to 5.0 Å away. The first P's 7 bonds to Sr, of 3.12 to 3.25 Å, lengthen by between 0.07 and 0.09 Å.", "Formation energy, not settled: 1.43 eV with the Fermi level in mid-gap (3.20 eV or less at the valence-band top and −1.48 eV at the conduction-band bottom), under the conditions of growth that favour the defect most, with a chemical potential, counted from the element at 0 K, of −2.02 eV for Sr, in equilibrium with solid Sr₃(BO₃)₂ from the Materials Project and solid Sr₃P₄ from the Materials Project. Under the conditions that favour it least, it costs 1.33 eV more. Where the energy is below zero, the defect would form until it had moved the Fermi level.", "At a charge of −1 the defect can capture an electron from the conduction-band bottom, which frees 1.90 eV. Its luminescence isn't settled, since its levels aren't, so these numbers are only for information. The atoms then move, by 2.6 amu^½ Å in mass-weighted distance, and give 0.56 eV to phonons, so the emission peaks at 1.34 eV. Of that relaxation, 0.27 eV is the correction for the cell's size, mostly for the ions' polarisation beyond it. The motion and its forces are only those within the cell. By the forces that set off that motion, the phonons' mean energy is 39 meV, and so the Huang–Rhys factor is 14. That makes the band 0.35 eV wide at half its height in the cold, and 0.43 eV at 300 K. The two states' parabolas cross 0.80 eV up, which is the classical barrier to capture without light. Any error in HSE06's gap passes into these energies.", "At a charge of +4, +3, +2, +1, 0, −1 and −2 at least one starting structure didn't settle, or rearranged the whole cell, and is left out. At a charge of 0 or above, the vacancy's holes can bond the anions around it in many ways. So further starting structures brought those anions together, or moved one towards the empty site. The most promising new structures, if any, were also relaxed in r²SCAN, and count where it finds them clearly lower. A still lower one isn't ruled out.", "These further numbers aren't settled. A state at a charge of +3 isn't counted, since this method can't put a further, loosely held hole on the same footing as the trapped first one. If it is counted, then by r²SCAN's own states, at +4, +3, +2, +1, 0, −1 and −2, without the trapped one, (0/−1) lies 0.58 eV inside the valence band, and (+3/−1) lies 0.14 eV above the valence-band top."]}, "run_times": {"this_property": ["Our DFT code, r²SCAN single point (16 atoms, 50 k-points): 11 s on 4 vCPUs (AMD EPYC).", "Our DFT code, HSE06 single point with band energies (16 atoms, 50 k-points, bands at 2 k-points): 55 s on 16 vCPUs (AMD EPYC).", "Our DFT code, r²SCAN single point with band energies (16 atoms, 108 k-points, bands at 4 k-points): 12 s on 4 vCPUs (AMD EPYC).", "Our DFT code, r²SCAN DFPT Γ-point phonons, permittivity and Born charges with their ground state (16 atoms, 75 k-points, further k-points of its own for the field's response): 39 s on 16 vCPUs (AMD EPYC).", "pydefect, finite-size charge corrections, 28 runs: 2 to 8 s each on 4 vCPUs, summing to 81 s.", "Its runs, timed or not, include those on the perfect crystal, and any on an element, but not those behind its hull of competing phases."]}}